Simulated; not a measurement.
{"formula": "Ga4SiO8", "space_group": "C2/m", "property": "orbital make-up of the electronic states", "method": {"name": "r²SCAN, with Löwdin's projections of the states", "program": "our DFT code", "known_error": "In our tests on 61 crystals, our DFT code and VASP agreed within 0.05 eV on a centre and 1 point on a share nine times in ten, but another choice of orbitals often changes a share by 10 to 60% of itself, and typically moves a centre by 0.1 eV, or by 0.3 for an early metal's d and 0.7 for a metal's p."}, "notes": ["Our DFT code projects the states on free atoms' orbitals, made orthogonal by Löwdin's method, and our own script averages over energy, so counts and shares are approximate.", "A shell's centre is the mean energy of the middle 80% of its filled states, over all its element's atoms, and its marks are the means around their 10% and 90% points. Its count includes its share of the bonds, so a formally empty shell has one too.", "What a shell has below the lowest energy that is counted, as in the 2s bands of N, O and F, is left out, so its count can be short.", "Energies are from the valence-band top, and states are counted down to −12 eV, or −17 for Ga 4s. A shell may have gaps between its marks, so its centre is a mean and needn't be a level. Weight in a distant band can pull a mark far out, and the centre too.", "The shares of the highest filled and the lowest empty state are means over any states that are degenerate with them. Those within 0.3 eV can differ, since a flatter band nearby can outweigh that state.", "The remaining notes are on the crystal's structure and ground state.", "The gap in r²SCAN is typically 20 to 30% too narrow, by our tests."], "caution": "Some of these results are doubtful; see the notes after them.", "structure": {"cell": {"a": 12.291, "b": 2.942, "c": 9.311, "beta": 126.2}, "sites": [["Ga", "4i", 0.2435, 0, 0.6434], ["Ga", "4i", 0.461, 0, 0.2774], ["Si", "2a", 0, 0, 0], ["O", "4i", 0.1156, 0, 0.7031], ["O", "4i", 0.1523, 0, 0.2066], ["O", "4i", 0.3544, 0, 0.5367], ["O", "4i", 0.4447, 0, 0.0681]], "relaxed_in": "r²SCAN", "starting_structure": "a calculated one from the Alexandria database"}, "values": {"filled_shells": {"Ga 4s": {"electrons_per_atom": 0.5, "centre_eV": -6.1, "lower_mark_eV": -7.7, "upper_mark_eV": -3.6}, "Ga 4p": {"electrons_per_atom": 0.7, "centre_eV": -3.9, "lower_mark_eV": -6.1, "upper_mark_eV": -2.0}, "Si 3p": {"electrons_per_atom": 0.9, "centre_eV": -4.86, "lower_mark_eV": -6.6, "upper_mark_eV": -2.9}, "O 2p": {"electrons_per_atom": 5.0, "centre_eV": -2.88, "lower_mark_eV": -6.2, "upper_mark_eV": -0.8}}, "shares_within_0.3_eV_of_the_valence_band_top_percent": {"O 2p": 97, "Ga 4p": 1, "the rest": 2}, "shares_within_0.3_eV_of_the_conduction_band_bottom_percent": {"Ga 4s": 51, "O 2p": 7, "Ga 4p": 4, "the rest": 38}, "shares_of_the_highest_filled_state_percent": {"O 2p": 98, "Ga 4p": 1, "the rest": 2}, "shares_of_the_lowest_empty_state_percent": {"Ga 4s": 56, "O 2p": 4, "Ga 4p": 1, "the rest": 40}}, "ground_state": {"method": "r²SCAN", "program": "our DFT code", "energy_above_hull_meV_per_atom": 65, "magnetic_order": "none"}, "notes_on_the_results": {"notes": ["The rest of the states lies in shells that aren't named, such as most elements' outer s, or in no orbital, as between the atoms. At the lowest empty state it is so large that the named shells are a poor description."]}, "run_times": {"this_property": ["Our DFT code, r²SCAN single point with density of states (13 atoms, 9×9×9 k-mesh, 20×20×20 k-mesh for the density of states): 85 s on 16 vCPUs (AMD EPYC)."]}}